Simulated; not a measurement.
{"material": "amorphous Hf₇₈Ba₂₂ oxide", "nominal_atomic_percent": {"Ba": 7.91, "Hf": 28.06, "O": 64.03}, "how_its_cells_were_made": "The learned potential PET-MAD-S 1.6 cooled 6 melts of about 100 atoms (starting temperature 4400 to 4500 K) at 97 to 99 K/ps, with its pressure corrected to DFT's, to 45% of their starting temperature, and then to 300 K in a few ps. VASP, in r²SCAN+rVV10 without spin, then relaxed each glass's atoms and volume at 0 K. Springs kept the hot anions from pairing. So fast a quench leaves more disorder than a real glass has, and the composition may really crystallise or unmix.", "cell": "Number 2 of 6. One cell's values scatter about the glass's.", "atoms_in_the_cell": {"Ba": 8, "Hf": 28, "O": 64}, "structure": {"method": "A learned potential's quench, last relaxed in r²SCAN+rVV10 by our DFT code.", "cubic_cell_side_angstrom": 11.249, "positions_angstrom": {"Ba": [[0.7, 2.0, 3.12], [3.03, 8.66, 5.39], [2.02, 10.52, 8.57], [2.95, 4.38, 5.47], [5.65, 9.69, 2.68], [7.39, 6.68, 8.14], [9.85, 10.62, 6.59], [1.2, 9.26, 1.32]], "Hf": [[10.54, 4.07, 11.1], [10.93, 0.87, 10.82], [9.16, 9.99, 1.83], [4.16, 5.16, 8.66], [6.3, 9.76, 6.75], [9.71, 8.93, 9.75], [4.53, 2.75, 2.6], [1.18, 6.58, 10.06], [8.95, 6.8, 0.84], [7.49, 1.42, 0.7], [5.11, 1.79, 8.68], [5.99, 4.55, 0.09], [9.58, 3.03, 5.94], [8.59, 4.59, 3.09], [5.66, 5.87, 3.15], [6.69, 10.45, 9.9], [8.27, 2.94, 8.93], [3.63, 0.04, 0.47], [0.21, 6.02, 3.96], [2.83, 6.25, 2.27], [6.34, 3.6, 6.19], [2.33, 2.63, 10.69], [0.66, 3.8, 8.22], [4.29, 7.71, 10.83], [8.69, 7.91, 4.15], [4.3, 0.95, 5.3], [7.62, 1.5, 3.96], [0.01, 7.32, 6.93]], "O": [[0.86, 9.03, 6.73], [10.55, 10.78, 9.39], [9.69, 8.01, 7.97], [4.5, 2.35, 6.78], [8.35, 7.46, 10.35], [3.23, 2.09, 1.18], [9.74, 6.51, 2.85], [7.91, 8.29, 2.2], [5.4, 6.06, 10.09], [1.34, 4.45, 10.36], [8.31, 10.64, 11.14], [5.59, 1.27, 3.39], [7.76, 9.06, 5.5], [1.63, 0.4, 11.16], [2.64, 4.05, 8.04], [2.82, 0.02, 6.07], [7.86, 3.45, 4.69], [9.34, 4.66, 1.25], [3.56, 1.22, 9.79], [9.51, 1.34, 4.77], [7.62, 4.33, 10.33], [1.28, 6.32, 5.61], [6.35, 3.31, 8.24], [4.71, 7.32, 1.56], [10.05, 6.99, 5.35], [4.0, 6.61, 3.95], [9.24, 2.16, 10.85], [5.21, 10.35, 5.17], [0.47, 8.38, 9.76], [5.13, 5.17, 6.91], [6.64, 1.53, 5.78], [10.62, 0.09, 1.4], [3.21, 2.19, 4.04], [0.85, 2.05, 9.3], [4.39, 4.73, 1.81], [6.93, 1.43, 9.81], [9.31, 1.84, 7.55], [7.82, 9.8, 8.37], [5.39, 4.08, 4.14], [0.27, 3.35, 6.36], [10.06, 4.02, 9.15], [5.97, 2.72, 0.98], [9.88, 9.45, 3.61], [8.24, 4.19, 7.03], [10.03, 8.61, 0.62], [3.33, 9.51, 10.79], [2.38, 6.94, 0.45], [10.29, 4.21, 4.12], [7.39, 6.16, 4.15], [4.33, 3.65, 10.1], [3.3, 10.57, 2.23], [7.04, 5.57, 1.59], [5.69, 0.07, 0.41], [5.88, 8.76, 10.36], [1.41, 7.43, 3.07], [5.46, 11.1, 8.23], [3.12, 6.81, 9.19], [8.16, 2.64, 2.34], [1.62, 4.8, 3.03], [0.48, 2.64, 0.64], [7.76, 0.12, 2.39], [5.33, 8.24, 7.13], [0.54, 5.88, 8.25], [10.75, 6.13, 11.16]]}}, "density": {"method": "The volume that VASP's r²SCAN+rVV10 gave after the learned potential's quench.", "known_error": "It was 4% from the measured density (root mean square) in 45 oxide glasses and dense films.", "g_per_cm3": 8.31}, "thermal_conductivity": {"method": "Calculated by the harmonic theory of Allen and Feldman, in r²SCAN+rVV10 without spin, by our plane-wave PAW DFT code. That relaxed the cell's atoms again at its volume, to 0.003 eV/Å, and found its force constants by perturbation theory, at 500 eV and Γ. They were interpolated to 4×4×4 wavevectors, with the long-ranged forces of the Born charges. A mode's diffusivity sums its couplings to the others by the heat flux, and we gave that sum's delta function a Gaussian's standard deviation of 1 meV, which is four spacings of the lower half of the modes. The modes have Bose–Einstein statistics, and the structure is frozen at every temperature. Anharmonicity, the long free paths of sound waves, any electrons' heat and a film's interfaces are left out.", "known_error": "It usually reads low, and it failed its check on films. For about 55 bulk oxide glasses at room temperature, it gave a median 0.8 of the measured value, and 0.65 to 1.1 for eight in ten. About a quarter of those were measured as diffusivities, which we multiplied by our own heat capacities. For 19 oxide and nitride films the median was 0.8 too, but that range was 0.5 to 1.6, and it predicted the changes between one laboratory's films no better than assuming none. In–Zn and In–Ga–Zn oxides read 0.45 to 0.75, and no oxide of Hf or Zr could be checked. Other temperatures are nearly unchecked, and the cold values can be much lower still, as Si₃N₄'s was at 100 K.", "at_300_k_w_per_m_k": 0.677, "along_x_y_and_z_at_300_k_w_per_m_k": [0.719, 0.622, 0.689], "by_temperature_w_per_m_k": {"100 K": 0.363, "150 K": 0.482, "200 K": 0.57, "250 K": 0.633, "300 K": 0.677, "400 K": 0.731, "500 K": 0.761, "600 K": 0.778}}, "dielectric_response": {"method": "Perturbation theory in r²SCAN+rVV10 by our DFT code, on a shifted 2×2×2 mesh, with the ions' part from the harmonic modes at Γ. One soft mode can dominate that part in a cell.", "known_error": "These weren't themselves checked against measurements. In 356 oxide cells both constants were a median 2% above those of a method in VASP, whose static constant erred by about 25% against measured oxides. That one was 1.6 to 1.8 times too high for five of nine films with much La or Zr, and only 0.4 to 0.6 of the four highest measured constants, those of Nb₂O₅, SrTa₂O₆, LaLuO₃ and a bismuth borate.", "electronic_dielectric_constant": 3.98, "static_dielectric_constant": 16.8, "mean_born_charges_e": {"Ba": 2.8, "Hf": 4.75, "O": -2.43}}, "run_times": ["r²SCAN+rVV10 relaxation, perturbation theory with a field and Allen–Feldman sums in our DFT code (100 atoms): 992 s on 16 vCPUs (AMD EPYC)."]}